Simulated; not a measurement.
{"formula": "CeGaO3", "space_group": "Pnma", "property": "effective masses", "method": {"name": "r²SCAN+U without spin–orbit coupling or phonons, as the bare bands' conductivity masses, averaged over each edge's carriers at 300 K", "program": "The DFT code and BoltzTraP2 26.3.1"}, "notes": ["A carrier's mass is the harmonic mean over directions.", "The distance to the next band is the least at one k-point, among the states within 0.1 eV of the edge.", "A density-of-states mass is that of one band with both spins which would hold as many carriers.", "The moments are held in their order, which a real crystal may have lost at 300 K. Another order, even of nearly the same energy, can halve or double a heavy mass.", "Values are capped at 50 mₑ. A heavier mass is only rough, and the interpolation's noise can make it far too light.", "These masses can depend strongly on the U, and with the same U two codes differed by a quarter in one of our tests. Real carriers in such a crystal may hop as small polarons, which are left out.", "Coordinates of k are in the reciprocal axes of the conventional cell.", "The remaining notes are on the crystal's structure and ground state.", "In our tests on UO₂, CeO₂ and CeF₃, the gap in r²SCAN+U was about 1 to 3 eV too narrow (against the measured gaps in Chen and Kaltsoyannis, J. Phys. Chem. C 126, 11426, 2022; Lukens et al., Chemical Science, 2023; and Itoh et al., Journal of Luminescence, 2009).", "r²SCAN+U can choose the wrong magnetic order, or give one to a crystal that really has none."], "caution": "Some of these results are doubtful; see the notes after them.", "values": {"electron_mass_mₑ": 45, "electron_masses_by_direction_mₑ": {"along a": 24, "along c": "over 50", "along b": "over 50"}, "electron_density_of_states_mass_mₑ": 19, "effective_density_of_conduction_states_at_300_K_per_cm3": 2.1e+21, "conduction_bottom_at": "near k = (0, 0, 0.17)", "distance_to_the_next_conduction_band_of_its_spin_eV": 0.0, "distance_to_the_conduction_bottom_of_the_other_spin_eV": 0.07, "hole_mass_mₑ": 19, "hole_masses_by_direction_mₑ": {"along c": 15, "along b": 19, "along a": 25}, "hole_density_of_states_mass_mₑ": 8.1, "effective_density_of_valence_states_at_300_K_per_cm3": 5.8e+20, "valence_top_at": "Γ", "distance_to_the_next_valence_band_of_its_spin_eV": 0.0, "distance_to_the_valence_top_of_the_other_spin_eV": 2.67}, "structure": {"cell": {"a": 5.516, "b": 7.771, "c": 5.463}, "sites": [["Ce", "4c", 0.0296, 0.25, 0.4934], ["Ga", "4a", 0, 0, 0], ["O", "4c", 0.4863, 0.25, 0.5736], ["O", "8d", 0.2156, 0.539, 0.7154]], "relaxed_in": "r²SCAN+U (U = 1 eV on Ce)", "starting_structure": "a calculated one from the Open Quantum Materials Database"}, "ground_state": {"method": "r²SCAN+U", "program": "dft", "energy_above_hull_meV_per_atom": 0, "magnetic_order": "ferromagnetic", "kind_of_order_is_decided_in_this_method": false}, "notes_on_the_results": {"notes": ["Electrons, whose edge lies at a point near k = (0, 0, 0.17): 23.8 mₑ along a, 71 along c and 92 along b, with a harmonic mean of 44.9. Their density-of-states mass, that of one band with both spins which would hold as many carriers as all their valleys do, is 18.9 mₑ. At the edge's own wavevector, the next band of its spin lies 0.02 eV higher. Among the states within 0.1 eV of the edge, that vertical distance falls to zero. The other spin's edge lies about 0.07 eV higher.", "HSE06 puts the conduction bottom at Γ, so the electrons' masses may differ from these.", "The gap of these bands, 1.79 eV, is well under HSE06's, 3.39, so their edges may be other states than the real ones, or have other shapes.", "The conduction band may be cerium's 4f, which r²SCAN misplaces.", "The remaining notes are on the crystal's structure and ground state.", "The magnetic order is undecided, since the lowest states are too close to rank with confidence."], "on_the_method": {"known_error": "We have no test on magnets or on bands as narrow as its electrons' and holes', whose masses depend strongly on the functional and the U, and whose real carriers often hop as small polarons."}}, "run_times": {"this_property": ["r²SCAN+U single point with band energies, 7 runs (20 atoms, 192 k-points, spin-polarised): from 55 s (bands at 1 k-point) to 1.9 min (bands at 320 k-points) on 16 vCPUs (AMD EPYC), summing to 9.2 min.", "BoltzTraP2, band interpolation and Boltzmann transport (20 atoms, 18 bands, 287 irreducible k-points): 23 s on 4 vCPUs (AMD EPYC).", "Together these used 2.5 vCPU-hours."]}}